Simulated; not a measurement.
{"formula": "Mn2CrF6", "space_group": "P4_2/mnm", "property": "refractive index and optical absorption", "method": {"name": "r²SCAN+U by independent particles, moved to HSE06's gap, without excitons, local fields, phonons or spin–orbit coupling", "program": "dft", "known_error": "We have no test on magnets, and in our tests on 54 other crystals with direct gaps over 1.2 eV, it missed the refractive index measured below the gap by 3% on average."}, "notes": ["In a magnet one shift for all transitions is crude, and those within an ion's own shell, which colour many such crystals, are missing.", "The onsets share the error of HSE06's gap. In our tests on 44 magnetic insulators of 3d metals, HSE06 missed the measured gap, mostly an edge of absorption, by 0.7 eV on average, and was usually too wide.", "The remaining notes are on the crystal's structure and ground state.", "In our tests on five chlorides and bromides, the gap in r²SCAN with a U was up to 1.5 eV too narrow. We have tested no fluoride, whose gap may be several eV too narrow.", "r²SCAN+U can choose the wrong magnetic order, or give one to a crystal that really has none."], "caution": "The crystal's structure or ground state is in some doubt; see the notes after the results.", "structure": {"cell": {"a": 4.79, "c": 10.18}, "sites": [["Mn", "4e", 0, 0, 0.3334], ["Cr", "2a", 0, 0, 0], ["F", "4f", 0.2955, 0.2955, 0], ["F", "8j", 0.305, 0.305, 0.3309]], "relaxed_in": "r²SCAN+U (U = 1.7 eV on Mn and 1 eV on Cr)", "starting_structure": "a calculated one from the Alexandria database"}, "values": {"refractive_index_at_long_wavelengths": 1.51, "electronic_permittivity": 2.29, "refractive_index_at_589_nm": 1.52, "refractive_index_at_589_nm_by_polarisation": {"across c": 1.52, "along c": 1.53}, "birefringence_at_long_wavelengths": 0.013, "birefringence_at_589_nm": 0.014, "abbe_number": 60, "onset_of_direct_absorption_at_1_per_μm_eV": 5.22, "onset_above_band_gap_eV": 1.98, "onset_of_direct_absorption_at_10_per_μm_eV": 5.36, "direct_absorption_at_589_nm_per_μm": 0, "efficiency_of_an_ideal_solar_cell_0.5_μm_thick_by_direct_absorption_percent": 0.2}, "ground_state": {"method": "r²SCAN+U", "program": "dft", "energy_above_hull_meV_per_atom": 25, "magnetic_order": "antiferromagnetic"}, "notes_on_the_results": {"notes": ["Every transition is moved up by 1.51 eV, which makes the least direct gap 3.24 eV, as in HSE06. That is also its band gap.", "The transition across r²SCAN+U's least direct gap, at Γ, is forbidden or nearly so: its Kane energy 2|p|²/m is under 0.01 eV. No transition at that point up to 3.0 eV higher has a mean Kane energy of 1 eV.", "Direct absorption that is under 1 per μm, but can still matter in a thick piece, begins at the least direct gap of 3.24 eV.", "Some polarisation reaches 1 per μm at 5.07 eV, and at 5.27 eV all of them do, a spread of 0.19 eV. By axis, it is first reached at 5.27 eV across c and 5.07 eV along c.", "Up to 10 eV, the mean ε₂, smoothed, has peaks of 0.36 at 5.4 eV and 0.71 at 8.1 eV.", "The remaining notes are on the crystal's structure and ground state.", "The lowest calculated mixture of competing phases rests on the fitted energy of Cr, with which that metal's compounds are usually off by 0.1 eV for each of its atoms, and seldom by over 0.3. Alloys and other metal-rich compounds of Cr are left out in r²SCAN+U, and one of them might lower the mixture."]}, "run_times": {"this_property": ["HSE06 single point with band energies (18 atoms, 36 k-points, bands at 5 k-points, spin-polarised): 54 s on 16 vCPUs (AMD EPYC).", "r²SCAN+U single point with independent-particle optics, 2 runs (18 atoms, 192 k-points, spin-polarised): 42 s (1 k-point for the optics, 56 empty bands) and 27 min (82 empty bands) on 16 vCPUs (AMD EPYC).", "Together these used 7.7 vCPU-hours."]}}